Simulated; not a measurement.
{"formula": "La3Si2", "space_group": "Immm", "property": "electric field gradients and quadrupole couplings", "method": {"name": "r²SCAN", "program": "dft", "known_error": "In our tests on 74 crystals, none a known magnet or with a U, 83 quadrupole couplings lay typically 10% from the measured ones, but small ones can be far off, and in four salts with nearly degenerate d orbitals Fe's Mössbauer splittings were mostly 1.6 to 3 times too large."}, "notes": ["The gradients are for atoms at rest. Vzz is the tensor's principal value of largest size. A coupling is the size of eQVzz/h, for the isotope's tabulated quadrupole moment Q (Stone, IAEA, INDC(NDS)-0833, 2021). A site's number counts its element's sites in the structure's order.", "The gradients are those of the magnetic state, whose order, uneven filling of the orbitals or slight distortion can give a site a gradient or an asymmetry that the structure's symmetry forbids. Where it makes a site's atoms differ, the largest is given. An NQR line leaves out the hyperfine field of that order, which would split it."], "caution": "Some of these results are doubtful; see the notes after them.", "structure": {"cell": {"a": 4.588, "b": 6.669, "c": 9.16}, "sites": [["La", "2a", 0, 0, 0], ["La", "4j", 0.5, 0, 0.2947], ["Si", "4h", 0, 0.1849, 0.5]], "relaxed_in": "r²SCAN", "starting_structure": "a calculated one from the Alexandria database"}, "values": {"sites": {"La1": {"Vzz_1e21_V_per_m2": 35.3, "asymmetry": 0.3, "Vzz_axis": "along c", "isotope": "139La", "quadrupole_coupling_size_MHz": 176, "highest_NQR_line_MHz": 37.3}, "La2": {"Vzz_1e21_V_per_m2": -5.11, "asymmetry": 0.27, "Vzz_axis": "along b", "isotope": "139La", "quadrupole_coupling_size_MHz": 25.4, "highest_NQR_line_MHz": 5.41}, "Si": {"Vzz_1e21_V_per_m2": -2.77, "asymmetry": 0.36}}}, "ground_state": {"method": "r²SCAN", "program": "dft", "energy_above_hull_meV_per_atom": 54, "magnetic_order": "ferromagnetic", "kind_of_order_is_decided_in_this_method": false}, "notes_on_the_results": {"notes": ["At Si, a coarser mesh of k-points may change the gradient by up to a quarter, or by 0.04 × 10²¹ V/m² where it is small.", "The remaining notes are on the crystal's structure and ground state.", "Another structure of this formula, one from the Materials Project in space group P4/mbm, lies 42 meV per atom below the crystal.", "The magnetic order is undecided, since the lowest states are too close to rank with confidence. DFT often gives a metal weak moments that the real one lacks, so this one's may not be real."]}, "run_times": {"this_property": ["r²SCAN single point with electric field gradients, 2 runs (5 atoms, spin-polarised): 35 s (1,536 k-points) and 36 s (2,880 k-points) on 16 vCPUs."]}}